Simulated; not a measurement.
{"formula": "Sr2VF6", "space_group": "P2_1/c", "property": "magnetic ground state among collinear orders", "method": {"name": "r²SCAN+U (U = 1 eV on V)", "program": "dft", "known_error": "On oxides and halides with a U in our tests, it told rightly whether a magnet has a net moment or is an antiferromagnet in 158 of 184, missed measured ordered moments by 0.3 μB on average, and gave an order to 10 of 11 that really have none. Its competing phases and elements may have used any of our builds. Put on one zero, their energies agreed within 0.13 meV per atom in nine of ten, but about one magnetic run in fifty ended in another state."}, "notes": ["The moments are spins alone, and a site's is that within a sphere whose radius is about 0.4 of its atom's shortest bond.", "In our tests on five chlorides and bromides, the gap in r²SCAN with a U was up to 1.5 eV too narrow. We have tested no fluoride, whose gap may be several eV too narrow."], "caution": "Some of these results are doubtful; see the notes after them.", "values": {"magnetic_order": "ferromagnetic", "kind_of_order_is_decided_in_this_method": false, "net_moment_μB_per_formula_unit": 3.0, "magnetisation_T": 0.26, "site_moments_μB": {"V": 2.21}, "list_of_orders": [{"order": "spins opposed in all of the V–V pairs at 5.40 Å, all at 5.59 Å and none at 6.55 Å", "energy_meV_per_magnetic_atom": -0.1}, {"order": "spins opposed in all of the V–V pairs at 5.40 Å, half at 5.59 Å and all at 6.55 Å", "energy_meV_per_magnetic_atom": -0.1}, {"order": "spins opposed in all of the V–V pairs at 5.40 Å, half at 5.59 Å and none at 6.55 Å", "energy_meV_per_magnetic_atom": -0.1}, {"order": "spins opposed in all of the V–V pairs at 5.40 Å, none at 5.59 Å and none at 6.55 Å", "energy_meV_per_magnetic_atom": 0.0}, {"order": "parallel spins", "energy_meV_per_magnetic_atom": 0}]}, "structure": {"cell": {"a": 5.403, "b": 6.552, "c": 9.049, "beta": 122.24}, "sites": [["Sr", "4e", 0.2809, 0.1026, 0.7406], ["V", "2a", 0, 0, 0], ["F", "4e", 0.1264, 0.0501, 0.2533], ["F", "4e", 0.1995, 0.7137, 0.0645], ["F", "4e", 0.372, 0.1514, 0.0532]], "relaxed_in": "r²SCAN+U (U = 1 eV on V)", "starting_structure": "a calculated one from the Alexandria database"}, "ground_state": {"method": "r²SCAN+U", "program": "dft", "energy_above_hull_meV_per_atom": 67}, "notes_on_the_results": {"notes": ["By their coarse meshes of k-points, the list's energies can be several meV off.", "The lowest orders that were compared lie within 1 meV per magnetic atom of each other, so in this method the crystal would order only below about 10 K, if at all, unless other pairs of spins couple more strongly.", "The magnetic order is undecided, since the lowest states are too close to rank with confidence. One of them has opposed spins and no net moment, and the values are for another.", "No state is clearly lower than this one, of those found from 14 collinear starts. The list's distances and energies, per V, are from rougher runs with fewer k-points, on the structure relaxed from parallel spins. With the full k-points, and relaxed only where that promised a gain, the best other state lies 0.1 meV per V lower. That is so slight that parallel spins are shown by convention. The gap depends on the order: in r²SCAN+U and on the same k-points, another state, with opposed spins and no net moment, has a gap that is 0.10 eV wider. The list leaves out further states, from +0.1 up."]}}